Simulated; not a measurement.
{"formula": "CaAg2SiSe4", "space_group": "I222", "property": "point defect", "of": {"defect": "Se vacancy"}, "method": {"name": "DD-RSH-CAM supercell at one k-point, with the atoms held where r²SCAN+rVV10 left them after a search in PBEsol, and corrected for its size", "program": "VASP 6.6.1, with our DFT code for the band gap and the permittivities, and pydefect 0.10.1 for the correction", "known_error": "Seven anion vacancies' levels were 0.2 eV from measured ones on average."}, "notes": ["Charges from +2 to 0 were calculated, in a supercell of 48 atoms whose images lie 10.4 Å apart. There, at one mean-value k-point, away from Γ, VASP relaxed six defect structures with PBEsol, and then, with r²SCAN+rVV10, the best at each charge that the defect held. A relaxation stops, often at its first step in the second functional, once it is predicted to gain under 4 meV more in the first or 8 meV in the second, and that gain is counted. One that runs out of steps may have up to 50 meV left. The size correction (after Kumagai and Oba) uses a static permittivity of 11.0 to 18.7 by axis.", "Only the nearest neighbours are listed, so longer bonds may be left out.", "The remaining notes are on the crystal's structure and ground state.", "r²SCAN+rVV10 puts Cu's and Ag's filled d levels too high, so such a compound's gap is typically 0.6 to 1.1 eV too narrow, and can close."], "caution": "Some of these results are doubtful; see the notes after them.", "structure": {"cell": {"a": 7.099, "b": 7.331, "c": 7.322}, "sites": [["Ag", "4g", 0, 0.2983, 0], ["Ca", "2b", 0.5, 0, 0], ["Si", "2c", 0, 0, 0.5], ["Se", "8k", 0.1851, 0.1773, 0.318]], "relaxed_in": "r²SCAN+rVV10", "starting_structure": "a calculated one, made by putting other elements into a structure from the Materials Project or the Crystallography Open Database and relaxing it with the learned potential PET-OMat"}, "values": {"host_band_gap_eV": 1.23, "stable_charges": [0], "further_charges_may_be_stable": true, "transition_levels": []}, "ground_state": {"method": "r²SCAN+rVV10", "program": "our DFT code", "energy_above_hull_meV_per_atom": 42, "magnetic_order": "none"}, "notes_on_the_results": {"notes": ["VASP then ran DD-RSH-CAM on one of the defect's structures and on the perfect cell, with the atoms held. Those are the states that were stable in r²SCAN or might become so, and the hybrid hasn't tested any other charge. The valence-band top is the perfect cell's highest level, moved by r²SCAN's step from its k-point to the true top, and the gap of 1.2 eV is DD-RSH-CAM's by our DFT code. DD-RSH-CAM's share of exact exchange falls from 100% at short range to 14% at long range, which is the inverse of the crystal's electronic permittivity, and is half way between at 0.4 Å.", "The defect is neutral at every Fermi level, with no level found in the gap. No positive state was found to be stable in the gap. No negative state was found to be stable in the gap.", "Counting from the valence-band top, the study from r²SCAN+rVV10's energies, in HSE06's gap of 0.8 eV, has no level in the gap.", "At a charge of 0, one Ag atom nearby moves 1.9 Å towards the site, and then has 1 Si at 2.44 Å, 1 Se at 2.67 Å and 2 Ag at 3.22 to 3.30 Å.", "No run was made at a negative charge, since the search stops where PBEsol shows no level of the defect's own for more electrons, so such a state isn't ruled out."]}, "run_times": {"this_property": ["Our DFT code, r²SCAN DFPT permittivity and Born charges with their ground state (8 atoms, 108 k-points, 500-point k-mesh for the density and further k-points of its own for the field's response): 6.2 min on 4 vCPUs (Intel Xeon Platinum 8259CL).", "Our DFT code, RPA@r²SCAN dielectric matrix at one q-point with its ground state (8 atoms, 4 k-points, 795 empty bands, 150 eV screening cutoff): 24 s on 16 vCPUs (AMD EPYC).", "Our DFT code, DD-RSH-CAM single point (8 atoms, 96 k-points): 32 min on 16 vCPUs (AMD EPYC).", "Our DFT code, r²SCAN single point, 2 runs (8 atoms): 9 s (4×4×4 k-mesh) and 13 s (192 k-points) on 4 vCPUs (AMD EPYC).", "Our DFT code, r²SCAN single point with band energies, 2 runs (8 atoms, 108 k-points): 13 s (bands at 8 k-points) and 32 s (bands at 102 k-points) on 4 vCPUs (AMD EPYC).", "Our DFT code, HSE06 single point, 2 runs (8 atoms, 96 k-points): 8.1 to 8.9 min each on 16 vCPUs.", "Our DFT code, r²SCAN single point with band energies (8 atoms, 108 k-points, bands at 4 k-points): 13 s on 4 vCPUs (AMD EPYC).", "Our DFT code, r²SCAN DFPT Γ-point phonons, permittivity and Born charges with their ground state (8 atoms, 108 k-points, 500-point k-mesh for the density and further k-points of its own for the field's response): 3.3 min on 4 vCPUs (AMD EPYC 9R45).", "pydefect, finite-size charge corrections, 3 runs: 2 to 3 s each on 4 vCPUs (Intel Xeon), summing to 7 s.", "Its runs, timed or not, include those on the perfect crystal, and the semilocal search for the defect's structures."]}}